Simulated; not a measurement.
{"formula": "Cs4H2ClF", "space_group": "Imma", "property": "Bader charges", "method": {"name": "r²SCAN+rVV10, with Bader's analysis of the density", "program": "our DFT code", "known_error": "In our tests on over 100 crystals, our DFT code's and VASP's mean charges of an element differed by 0.01 e in the median, and by about 0.3 e at most, in perchlorates, where our DFT code's match a calculation with all the electrons."}, "notes": ["A Bader charge is not an oxidation state: in a salt it's usually smaller, and in an alloy it also counts how the atoms share the space.", "Our own script averages the atoms' charges, and gives any maximum of the density on a bond between two like atoms of a non-metal or metalloid to those atoms.", "The remaining notes are on the crystal's structure and ground state.", "The gap in r²SCAN+rVV10 is typically 20 to 30% too narrow, by our tests."], "structure": {"cell": {"a": 9.004, "b": 9.05, "c": 12.803}, "sites": [["Cs", "8h", 0, 0.0222, 0.2612], ["Cs", "8i", 0.2374, 0.25, 0.49], ["H", "4a", 0, 0, 0], ["H", "4c", 0.25, 0.25, 0.25], ["Cl", "4d", 0.25, 0.25, 0.75], ["F", "4b", 0, 0, 0.5]], "relaxed_in": "r²SCAN+rVV10", "starting_structure": "a calculated one from the Alexandria database"}, "values": {"mean_charges_e": {"Cs": 0.82, "H": -0.76, "Cl": -0.84, "F": -0.89}, "mean_basin_volumes_Å3": {"Cs": 40.1, "H": 20.9, "Cl": 36.1, "F": 20.2}}, "ground_state": {"method": "r²SCAN+rVV10", "program": "our DFT code", "energy_above_hull_meV_per_atom": 43, "magnetic_order": "none"}, "run_times": {"this_property": ["Our DFT code, r²SCAN+rVV10 single point with Bader charges (16 atoms, 72 k-points): 10 s on 16 vCPUs (Intel Xeon)."]}}